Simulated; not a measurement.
{"title": "A matched pair for the selective deposition of Mo: MoF₆, with no inhibitor, on Mo(110) and on crystalline HfO₂", "precursor": "MoF₆ [molybdenum hexafluoride]", "co-reactant": "H₂ [hydrogen]", "series": ["Selective deposition: each precursor, with no inhibitor, on two surfaces. The first is bare Mo(110), and the second is hydroxylated monoclinic HfO₂(-111), with 2.3 terminal OH and 2.3 bridging OH per nm²", "Selective deposition: MoF₆ [molybdenum hexafluoride], with no inhibitor, on two surfaces. The first is bare Mo(110), and the second is each member in turn"], "method": "Plane-wave PAW DFT, on periodic slabs. Learned potentials quenched any glass and proposed the poses and paths, and r²SCAN+rVV10 refined the lowest, so it gives the structures, bond lengths and charges. The other functionals' energies are single points on those structures, with hybrids only where the slab has a gap. A lower pose or path may exist, and only a few sorts of first reaction were searched.", "known_errors": "Such calculations failed our test of whether they predict a measured selectivity. A kinetic rule, which we fixed beforehand, turned their energies into a call of growth on one surface, on the other, or with no selectivity. It was right for 22 of 50 published cases (44%), where always saying “no selectivity” is right for 25. Of the 25 selective cases it got 6 and had 3 backwards, and it called 9 of the other 25 selective. Where all the functionals agreed it was right for 19 of 38. On 24 further cases it got 11, as does that same guess. This tests the slabs, the energies and that rule together, and says nothing of any one energy's accuracy. The simpler comparisons of rates that are given here weren't tested themselves, and neither they nor the methods' agreement should be read as a forecast of whether or where a film grows. Each surface is one small, ideal patch, which is taken to stay as it is. A rate is that of the most reactive site that was found, however scarce, so a face with few such sites can seem as reactive as one with many. Steps, grain boundaries, dirt, later reactions, the precursor's decomposition in the gas and the growth of nuclei are left out, so a ratio of first steps' rates isn't a film's selectivity. This method's transition states missed our check against measurements: r²SCAN+rVV10 put 18 of 19, mostly of small molecules on silicon and metals, lower against the gas than experiments do, and was off by 0.38 eV on average (76% of their mean size, or 3.7 decades in a rate at 250 °C), and rev-vdW-DF2 by 0.30 eV (59%). A second check judged r²SCAN+rVV10's mean errors by pass marks that we fixed beforehand. Its measurements are mostly of small molecules, and its desorptions mostly of weakly bound ones, near 200 K. The 55 free-energy barriers to desorption from metals were 22% off, mostly too high, which passes, but is no better than guessing one value for all (rev-vdW-DF2 was 30% off, mostly too low, and misses). Without Au and Ag r²SCAN+rVV10's error is 32%, which would miss. The 31 on bare oxides and graphite were 18% off, which passes (rev-vdW-DF2 was 29% off, and misses). The 20 prefactors of desorption were 1.5 decades off, mostly too high, which only just passes, but is no better than guessing one value for all. The 16 free-energy barriers to a first reaction on metals were 26% off, mostly too low, which misses (rev-vdW-DF2 was 26% off, mostly too low, and misses). The 14 free-energy barriers to a layer's decomposition on metals were 51% off, mostly too high, which misses, and is no better than guessing one value for all (rev-vdW-DF2 was 50% off, and misses). The worst was four times too high, in a perfect layer that left its fragments no free site, and 3 more layers gave no value. The 10 chances that a precursor reacts at a collision were 4.2 decades off, too high in 8, which misses, and is no better than guessing one value for all (rev-vdW-DF2 was 4.0 decades off, too high in 8, and misses). About half of those references are our estimates from the dose that saturates a face, whereas the calculation is for its best site. The 12 chances that H₂ or CH₄ reacts at a collision with a metal were 1.6 decades off, too high in 12, which passes (rev-vdW-DF2 was 1.0 decades off, too high in 10, and passes). The 43 full layers' densities were 27% off, which misses. On metals the outcome was right for 42 of 43 molecules that react on heating, and 18 of 27 that leave whole, which misses. Another 5 of its slowest cases hadn't ended. No rate was checked for a precursor of Mo, Ru or Hf, on a native oxide, or for any precursor on a layer.", "definitions": "Energies are electronic ones, in eV, with no zero-point term. A binding energy, a top and a reaction energy count from the surface and the molecule apart, and are negative where they lie lower. A reaction's top is its highest saddle, or what stands in for one, and its products may lie higher still. Its barrier is that top above the whole molecule's bound state, as it's given. No barrier was searched between that state and the gas or a path's start, so the desorption barrier is taken as the binding's size. A reaction's values are those of the site where its path was followed, and its product may lie lower at another. A table of the fastest reaction's rates takes each method's own fastest at each temperature. A star marks what is bound to the surface, and ·H a molecule or ligand that has taken up a hydrogen.", "rates": {"about": "Rates are by transition-state theory, from each named method's energies on r²SCAN+rVV10's structures, with a value for each temperature. The spread is the range of the methods' logarithms. rev-vdW-DF2 and optB88-vdW are close kin, so their agreement shows little. Gases are ideal, with their translation, rigid rotation, symmetry number and spin. Calculated vibrations are r²SCAN+rVV10's harmonic ones, of the whole molecule and of the surface's light atoms that it engages. A small imaginary one counts as real, and any under 50 cm⁻¹ is raised to that. Estimated vibrations come from a rule of ours, which turns a gas's rigid motions into soft vibrations and is fitted to calculated ones, so their prefactors are only typical ones. On 919 calculated states, most of them outside that fit, it misses the free energy's thermal part by 12% on average (about 13-fold in a rate at 280 °C), and by far more with bulky ligands, so it's shifted to match a like calculated state where there is one. Every site is taken to cover 0.2 nm², to match the calculated one, to ignore its neighbours and to trap each molecule that strikes it while it's empty. Desorption follows from that by detailed balance. “At once” marks a constant over kT/h, about 10¹³ s⁻¹, where this theory fails and no spread is given. A reaction's rate is how fast an unreacted site is converted for good, if that were its only reaction. A product can fall back until its by-product leaves, or until a further step uses it up, which is assumed to take a second. Only the time that a site spends unreacted is counted, so a rate can exceed that step's. A reaction with no barrier, whose product lies below the bound molecule, is taken straight from the gas, with no wait as that molecule, so its rate is an upper limit. An H atom that splits off an arriving molecule on a metal is assumed not to return. The rate includes the wait for a molecule, so it can't exceed the collisions, and methods that all reach that limit may still differ on the barrier. Tunnelling, other conformers and a weakly bound molecule's free gliding are left out, so the spread isn't the whole error. These are single steps on an ideal face, and not rates of growth.", "celsius": [250, 400, 550], "pressures_Pa": {"precursor": 10, "co-reactant": 100}}, "surfaces": {"Mo(110)": {"is": "bare Mo(110)", "work_function_eV": {"r²SCAN+rVV10": 4.74}}, "crystalline HfO₂": {"is": "hydroxylated monoclinic HfO₂(-111), with 2.3 terminal OH and 2.3 bridging OH per nm²", "note": "A terminal OH can lean over to bridge two Hf at almost no change of energy, so an adsorbate can move it. On the like face of ZrO₂ every OH is bridging.", "its_form_here": "These are the values of another form of the surface, 0.03 eV below the prepared one in r²SCAN+rVV10, to which it relaxed once a molecule was taken off.", "slab's_band_edges_from_the_vacuum_eV": {"r²SCAN+rVV10": {"highest_filled": -6.82, "lowest_empty": -1.98}, "HSE06-D3(BJ)": {"highest_filled": -7.52, "lowest_empty": -1.61}}}}, "precursor_on_the_clean_surfaces": {"Mo(110)": {"cell": "1.12 nm², 64 atoms before the gas, 3×3 k-points and 570 eV", "whole_molecule": {"held_by": "4 bonds between its F and the face's Mo and 2 bonds between its Mo and the face's Mo", "shortest_distances_Å": {"its F to the face's Mo": 2.07, "its Mo to the face's Mo": 3.21}, "its_most_stretched_bond": "Mo–F, by 13%", "bader_charge_of_the_bound_molecule_e": -1.64, "binding_energy_eV": {"r²SCAN+rVV10": -3.39, "rev-vdW-DF2": -2.59, "optB88-vdW": -2.79, "spread": "0.80 eV (24%)"}, "vibrations": "calculated", "desorption": {"log10_prefactor_per_second_at_400_C": 15.7, "log10_rate_constant_per_second": {"r²SCAN+rVV10": [-15.9, -8.8, -4.3], "rev-vdW-DF2": [-8.1, -2.8, 0.6], "optB88-vdW": [-10.0, -4.3, -0.7], "spread": [7.8, 6.0, 4.9]}}}, "fastest_reaction_by_r²SCAN+rVV10_at_400_C": {"equation": "MoF₆ → MoF₄* + F* + F*", "doubts": ["Some of these results are doubtful; see the notes after them."], "sort": "a reaction in which its Mo–F bond parts", "bader_charge_of_the_gas's_atoms_at_its_end_e": -3.02, "reaction_energy_eV": {"r²SCAN+rVV10": -6.16, "rev-vdW-DF2": -5.26, "optB88-vdW": -5.4, "spread": "0.90 eV (15%)"}, "vibrations": "calculated", "notes_on_the_results": {"doubts": ["No barrier was found on the path to its product, so its rate is an upper limit.", "Its reaction energy is that of a lower form of the product, to which no way was calculated."]}}, "other_reactions": [{"equation": "MoF₆ → MoF₄* + F* + F*, in which further bonds part too", "doubts": ["Some of these results are doubtful; see the notes after them."], "r²SCAN+rVV10": {"reaction_energy_eV": -6.08}, "notes_on_the_results": {"doubts": ["Bonds other than its own changed too, and the energies include that.", "Its reaction energy is that of a lower form of the product, to which no way was calculated."]}}]}, "crystalline HfO₂": {"cell": "1.31 nm², 126 atoms before the gas, 1×1 k-points and 570 eV", "doubts": ["Some of these results are doubtful; see the notes after them."], "whole_molecule": {"held_by": "3 bonds between its F and the face's Hf and 2 bonds between its Mo and the face's O", "shortest_distances_Å": {"its F to the face's Hf": 2.08, "its Mo to the face's O": 1.95}, "its_most_stretched_bond": "Mo–F, by 20%", "bader_charge_of_the_bound_molecule_e": -0.6, "binding_energy_eV": {"r²SCAN+rVV10": -2.74, "rev-vdW-DF2": -2.01, "optB88-vdW": -2.2, "HSE06-D3(BJ)": -2.52, "ωB97M-V": -2.62, "spread": "0.73 eV (27%)"}, "vibrations": "calculated"}, "fastest_reaction_by_r²SCAN+rVV10_at_400_C": {"equation": "O–H* + MoF₆ → O–MoF₅* + HF, with that O pulled off the face", "sort": "exchange of its F with the face's O–H", "lengths_at_its_top_Å": {"O–H, parting": 1.15, "H–F, forming": 1.23, "Mo–O, forming": 1.8}, "reaction_energy_with_the_by_product_in_the_gas_eV": {"r²SCAN+rVV10": -2.78, "rev-vdW-DF2": -2.23, "optB88-vdW": -2.38, "HSE06-D3(BJ)": -2.93, "ωB97M-V": -3.01, "spread": "0.78 eV (28%)"}, "desorption_barrier_of_the_by_product_eV": "The products lie under 0.1 eV higher apart than where the path ended, which may be a strained state.", "vibrations": "calculated and estimated", "log10_prefactor_per_second_at_400_C": 13.2, "notes_on_the_results": {"doubts": ["A path with a saddle 0.20 eV lower was passed over, for its poorer product or its other stages."]}}, "other_reactions": [{"equation": "MoF₆ → MoF₅* + F*", "doubts": ["Some of these results are doubtful; see the notes after them."], "r²SCAN+rVV10": {"reaction_energy_eV": -2.33}, "notes_on_the_results": {"doubts": ["At 400 °C its product mostly falls back.", "Its saddle is DFT's version of a proposed path's top, and wasn't joined to the reactants and the product, so a higher one may lie on the way."]}}], "notes_on_the_results": {"doubts": ["The face has rearranged under the bound molecule, in that 1 of its Hf–O bonds parted. The binding includes that, and no barrier to it was searched for.", "The bound molecule has a bond far longer than in the gas (Mo–F, by 20%), so it's only loosely called whole."]}}}, "co_reactant_on_the_clean_surface": {"Mo(110)": {"cell": "1.12 nm², 64 atoms before the gas, 3×3 k-points and 510 eV", "whole_molecule": {"held_by": "2 bonds between its H and the face's Mo", "shortest_distances_Å": {"its H to the face's Mo": 1.88}, "its_most_stretched_bond": "H–H, by 17%", "bader_charge_of_the_bound_molecule_e": -0.17, "binding_energy_eV": {"r²SCAN+rVV10": -0.5, "rev-vdW-DF2": -0.4, "optB88-vdW": -0.35, "spread": "0.15 eV (30%)"}, "vibrations": "calculated", "desorption": {"log10_prefactor_per_second_at_400_C": 14.4, "log10_rate_constant_per_second": {"r²SCAN+rVV10": [10.2, 11.2, 11.7], "rev-vdW-DF2": [11.1, 11.9, 12.3], "optB88-vdW": [11.6, 12.3, 12.6], "spread": [1.4, 1.1, 0.9]}}}, "fastest_reaction_by_r²SCAN+rVV10_at_400_C": {"equation": "H₂ → H* + H*", "doubts": ["Some of these results are doubtful; see the notes after them."], "sort": "scission of its H–H bond", "lengths_at_its_top_Å": {"H–H, parting": 1.06}, "bader_charge_of_the_gas's_atoms_at_its_end_e": -0.98, "barrier_eV": {"r²SCAN+rVV10": 0.05, "rev-vdW-DF2": 0.07, "optB88-vdW": 0.08, "spread": "0.03 eV"}, "top_eV": {"r²SCAN+rVV10": -0.45, "rev-vdW-DF2": -0.34, "optB88-vdW": -0.27, "spread": "0.18 eV (40%)"}, "reaction_energy_eV": {"r²SCAN+rVV10": -1.62, "rev-vdW-DF2": -1.41, "optB88-vdW": -1.33, "spread": "0.29 eV (18%)"}, "vibrations": "calculated", "log10_prefactor_per_second_at_400_C": 13.0, "notes_on_the_results": {"doubts": ["By r²SCAN+rVV10 at 400 °C its H could return within a second, so its rate holds only if that H is carried off."]}}, "log10_rate_of_the_fastest_reaction_per_site_per_second": {"r²SCAN+rVV10": [6.2, 6.2, 6.1], "rev-vdW-DF2": [6.2, 6.1, 6.0], "optB88-vdW": [6.2, 6.0, 5.9], "spread": [0.0, 0.2, 0.2]}}}, "comparison": {"about": "These are calculated steps on ideal slabs, and no forecast of whether or where a film grows, even where the methods agree. A rule that we built on such steps called 22 of 50 published cases of selective deposition rightly (44%), where always saying “no selectivity” gets 25. What follows comes from the same states as the rates above. The precursor's uptake is how often an empty site gains it for at least a second. Where the bound molecule stays that long, every collision is assumed to count, less any that a calculated saddle before that state turns back. Otherwise it's the collisions times the chance of its likeliest reaction that leaves its central atom there. It has a range where a product can fall back or carry that atom off, or where the whole molecule, if it ignored its neighbours, would fill most sites but leaves within a second, as the further step that uses that state up takes a second or no time. Where r²SCAN+rVV10 has a by-product leave within that second, its calculated exit is the further step, and gives no range.", "log10_of_the_precursor's_uptake_on_Mo(110)_over_that_on_crystalline HfO₂": {"r²SCAN+rVV10": [0.0, 0.0, 0.0], "rev-vdW-DF2": [0.0, 0.0, 0.0], "optB88-vdW": [0.0, 0.0, 0.0], "spread": [0.0, 0.0, 0.0]}, "at_400_C": "By r²SCAN+rVV10, on Mo(110) the precursor binds by 3.4 eV and stays, and is assumed to be taken up at every collision, which is an upper limit, as any barrier on its way in is left out. On crystalline HfO₂ the precursor binds by 2.7 eV and stays, and is assumed to be taken up at every collision, which is an upper limit, as any barrier on its way in is left out. On crystalline HfO₂ its bound state already has a bond far longer than in the gas, and so is partly reacted. On crystalline HfO₂ the face has to rearrange to reach its bound state. Its calculated uptake is within tenfold on the two by all 3 methods. It's over 1 s⁻¹ on both by all 3 methods."}, "run_times": {"about": "Measured hours of all the calculations that this pair draws on, most of which other records share. A card is a GPU.", "programs": ["dft", "dft", "PET-MAD-S 1.6.0", "simple-dftd3 1.7"], "r²SCAN+rVV10": {"core_hours": 1174.61}, "rev-vdW-DF2": {"core_hours": 46.17}, "optB88-vdW": {"core_hours": 61.79}, "HSE06-D3(BJ)": {"core_hours": 44.77}, "ωB97M-V": {"core_hours": 198.44}, "searches, and other runs": {"core_hours": 122.46, "card_hours": 0.13}}}